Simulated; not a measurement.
{"formula": "Sr3Ca3TiS8", "space_group": "R-3m", "property": "electric field gradients and quadrupole couplings", "method": {"name": "r²SCAN+rVV10", "program": "dft", "known_error": "In our tests on 74 crystals, 83 quadrupole couplings of various elements lay typically 10% from the measured ones, and within 25% four times in five, though small ones can be far off."}, "notes": ["The gradients are for atoms at rest. Vzz is the tensor's principal value of largest size. A coupling is the size of eQVzz/h, for the isotope's tabulated quadrupole moment Q (Stone, IAEA, INDC(NDS)-0833, 2021). A site's number counts its element's sites in the structure's order.", "The remaining notes are on the crystal's structure and ground state.", "The gap in r²SCAN+rVV10 is typically 20 to 30% too narrow, by our tests."], "caution": "Some of these results are doubtful; see the notes after them.", "values": {"sites": {"Sr": {"Vzz_1e21_V_per_m2": 3.47, "asymmetry": 0.89, "isotope": "87Sr", "quadrupole_coupling_size_MHz": 25.6, "highest_NQR_line_MHz": 3.97}, "Ca": {"Vzz_1e21_V_per_m2": 1.29, "asymmetry": 0.19, "isotope": "43Ca", "quadrupole_coupling_size_MHz": 1.27, "highest_NQR_line_MHz": 0.271}, "Ti": {"Vzz_1e21_V_per_m2": 0.37, "asymmetry": 0.0, "Vzz_axis": "along c", "isotope": "49Ti", "quadrupole_coupling_size_MHz": 2.22, "highest_NQR_line_MHz": 0.476}, "S1": {"Vzz_1e21_V_per_m2": 0.41, "asymmetry": 0.0, "isotope": "33S", "quadrupole_coupling_size_MHz": 0.687, "highest_NQR_line_MHz": 0.344}, "S2": {"Vzz_1e21_V_per_m2": 3.97, "asymmetry": 0.11, "isotope": "33S", "quadrupole_coupling_size_MHz": 6.67, "highest_NQR_line_MHz": 3.34}}}, "structure": {"cell": {"a": 8.058, "c": 20.272}, "sites": [["Sr", "9d", 0.5, 0, 0.5], ["Ca", "9e", 0.5, 0, 0], ["Ti", "3a", 0, 0, 0], ["S", "6c", 0, 0, 0.2549], ["S", "18h", 0.1481, 0.8519, 0.0699]], "relaxed_in": "r²SCAN+rVV10", "starting_structure": "a calculated one from the Alexandria database"}, "ground_state": {"method": "r²SCAN+rVV10", "program": "dft", "energy_above_hull_meV_per_atom": 55, "magnetic_order": "none"}, "notes_on_the_results": {"notes": ["Where the asymmetry is near 1, Vzz's sign and axis say little."]}, "run_times": {"this_property": ["r²SCAN+rVV10 single point with electric field gradients (15 atoms, 5×5×5 k-mesh): 25 s on 4 vCPUs (AMD EPYC)."]}}